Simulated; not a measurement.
{"formula": "Rb2UO2F4", "space_group": "C2/m", "property": "spin–orbit splittings at the band edges", "method": {"name": "r²SCAN with spin–orbit coupling", "program": "dft", "known_error": "In our tests on 11 semiconductors with no atom heavier than tellurium, r²SCAN's split-off energies were typically 5% under the measured ones (in Carrier and Wei, arXiv:cond-mat/0403409), while its gaps are usually too narrow, and its spin splittings have had only one test against measurement (Sakano et al., arXiv:1205.3005)."}, "notes": ["The bands, and so the gap, were made self-consistent with spin–orbit coupling, with no atom moved.", "The crystal has an inversion, which with time reversal keeps every level twofold, so no band's spins are split.", "Coordinates of k are in the reciprocal axes of the conventional cell.", "The remaining notes are on the crystal's structure and ground state.", "Where empty 5f levels set the gap, that in r²SCAN can be far narrower than a hybrid functional's, and we haven't tested it against measurement.", "With spin–orbit coupling a gap in r²SCAN is usually too narrow, so it needn't be nearer the real one than the gap without."], "values": {"r²SCAN_gap_without_the_coupling_eV": 2.9, "r²SCAN_gap_with_the_coupling_eV": 2.61, "valence_top_at": "zone-boundary point k = (1, 0, 0)", "conduction_bottom_at": "zone-boundary point k = (0, 0, 0.5)", "valence_spin_splitting_meV": 0, "valence_spin_splitting_coefficient_α_eV_Å": 0, "conduction_spin_splitting_meV": 0, "conduction_spin_splitting_coefficient_α_eV_Å": 0}, "structure": {"cell": {"a": 10.637, "b": 6.446, "c": 4.757, "beta": 92.04}, "sites": [["Rb", "4i", 0.3376, 0, 0.6952], ["U", "2a", 0, 0, 0], ["O", "4i", 0.1344, 0, 0.2457], ["F", "8j", 0.0919, 0.255, 0.7786]], "relaxed_in": "r²SCAN", "starting_structure": "a calculated one, made by putting other elements into a structure from the Materials Project or the Crystallography Open Database and relaxing it with the learned potential PET-OMat"}, "ground_state": {"method": "r²SCAN", "program": "dft", "energy_above_hull_meV_per_atom": 0, "magnetic_order": "none"}, "notes_on_the_results": {"notes": ["Without the coupling, the valence edge at the zone-boundary point k = (1, 0, 0) has three levels within 995 meV. With it, the second pair of levels there lies 853 meV lower than the first, and the third 1.45 eV lower. The closest fit to one threefold level has a split-off energy of 776 meV. That doesn't count as a value, since levels so far apart may be unrelated, and fit by chance.", "Without the coupling, the conduction edge isn't a threefold level that lies clear of the other bands, so it gets no split-off energy."]}, "run_times": {"this_property": ["r²SCAN+SOC single point with band energies (9 atoms, 50 k-points, with a search for the band edges over many further k-points): 9 s on 16 vCPUs (AMD EPYC)."]}}